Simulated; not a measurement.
{"formula": "Ca3Pd7P4", "space_group": "C2/m", "property": "electric field gradients and quadrupole couplings", "method": {"name": "r²SCAN", "program": "dft", "known_error": "In our tests on 74 crystals, 83 quadrupole couplings of various elements lay typically 10% from the measured ones, and within 25% four times in five, though small ones can be far off."}, "notes": ["The gradients are for atoms at rest. Vzz is the tensor's principal value of largest size. A coupling is the size of eQVzz/h, for the isotope's tabulated quadrupole moment Q (Stone, IAEA, INDC(NDS)-0833, 2021). A site's number counts its element's sites in the structure's order."], "caution": "Some of these results are doubtful; see the notes after them.", "values": {"sites": {"Ca1": {"Vzz_1e21_V_per_m2": -1.99, "asymmetry": 0.09, "Vzz_axis": "at 32° to its shortest bond (to P)", "isotope": "43Ca", "quadrupole_coupling_size_MHz": 1.96, "highest_NQR_line_MHz": 0.42}, "Ca2": {"Vzz_1e21_V_per_m2": 0.99, "asymmetry": 0.29, "Vzz_axis": "towards a neighbouring Pd", "isotope": "43Ca", "quadrupole_coupling_size_MHz": 0.972, "highest_NQR_line_MHz": 0.207}, "Pd1": {"Vzz_1e21_V_per_m2": null}, "Pd2": {"Vzz_1e21_V_per_m2": null}, "Pd3": {"Vzz_1e21_V_per_m2": null}, "Pd4": {"Vzz_1e21_V_per_m2": null}, "P1": {"Vzz_1e21_V_per_m2": -4.0, "asymmetry": 0.13}, "P2": {"Vzz_1e21_V_per_m2": 1.47, "asymmetry": 0.22}}}, "structure": {"cell": {"a": 15.393, "b": 4.018, "c": 9.342, "beta": 125.5}, "sites": [["Ca", "2a", 0, 0, 0], ["Ca", "4i", 0.3263, 0, 0.3269], ["Pd", "2c", 0, 0, 0.5], ["Pd", "4i", 0.1738, 0, 0.4175], ["Pd", "4i", 0.3022, 0, 0.9621], ["Pd", "4i", 0.4906, 0, 0.7271], ["P", "4i", 0.1067, 0, 0.8194], ["P", "4i", 0.3333, 0, 0.7302]], "relaxed_in": "r²SCAN", "starting_structure": "a calculated one from the Open Quantum Materials Database"}, "ground_state": {"method": "r²SCAN", "program": "dft", "energy_above_hull_meV_per_atom": 45, "magnetic_order": "none"}, "notes_on_the_results": {"notes": ["In 10²¹ V/m², Vzz comes out as −9.6 (asymmetry 0.29) at Pd1, −2.93 (asymmetry 0.97) at Pd2, −2.15 (asymmetry 0.19) at Pd3 and −4.27 (asymmetry 0.08) at Pd4. That isn't given as a value, since it's what is left of large parts that cancel, on which our codes have disagreed.", "At P1 and P2, a coarser mesh of k-points may change the gradient by up to a quarter, or by 0.04 × 10²¹ V/m² where it is small.", "Where the asymmetry is near 1, Vzz's sign and axis say little."]}, "run_times": {"this_property": ["r²SCAN single point with electric field gradients, 2 runs (14 atoms): 14 s (384 k-points) and 30 s (882 k-points) on 16 vCPUs (AMD EPYC)."]}}